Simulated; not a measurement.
{"formula": "Mn3CrSe6", "space_group": "R-3", "property": "magnetic moments under pressure", "method": {"name": "r²SCAN, from cells of slightly less and more volume with the shape and atoms relaxed, at 0 K", "program": "dft", "known_error": "In our tests of r²SCAN on three strongly magnetic metals, the net moment's fall with pressure was within 12% of the measured one in two of them, but three times too small in YFe₂, and in 29 crystals whose d ln m/d ln V was 1 or more, another meta-GGA found no magnetic order in half, and typically differed by a factor of two in the rest."}, "notes": ["r²SCAN can give V, Cr or Mn moments that are too large, or that the real metal lacks, and may then make it far too soft. In one test, on ten metals in which a third or more of the atoms were of those elements and had at least 1 μB, three bulk moduli were 24 to 43% below the measured ones, and the rest within 18%.", "The remaining notes are on the crystal's structure and ground state.", "Without a U, r²SCAN can turn an insulating sulfide or selenide with moments into a metal, as r²SCAN did GaV₄S₈ in our tests, though most such metals had no gap in HSE06 either.", "r²SCAN can give a metal moments that are too large, or that the real one lacks, and can choose the wrong order."], "caution": "The crystal's structure or ground state is in some doubt; see the notes after the results.", "structure": {"cell": {"a": 6.409, "c": 17.777}, "sites": [["Mn", "3a", 0, 0, 0], ["Mn", "6c", 0, 0, 0.325], ["Cr", "3b", 0, 0, 0.5], ["Se", "18f", 0.004, 0.3238, 0.5855]], "relaxed_in": "r²SCAN", "starting_structure": "a calculated one from the Alexandria database"}, "values": {"log_moment_slope_with_log_volume": 0.38, "hydrostatic_bulk_modulus_GPa": 49.8}, "ground_state": {"method": "r²SCAN", "program": "dft", "energy_above_hull_meV_per_atom": 42, "magnetic_order": "ferromagnetic"}, "notes_on_the_results": {"notes": ["With 2% less and more volume (steps of 0.02 in ln V), and the shape and atoms relaxed, in the same magnetic order, the pressure changes by +1.05 and −0.94 GPa, which is a bulk modulus of 49.8 GPa. Each 1% of volume changes a by 0.26% and c by 0.48%.", "The integral of the spin density's size, which is 1.72 μB per atom, changes by −0.76% when squeezed and by +0.77% when stretched, so d ln m/d ln V is 0.38. The net moment doesn't change.", "The remaining notes are on the crystal's structure and ground state.", "The Mn ions lie on a symmetry axis and, by a rough count from the net moment, may have their d level partly filled, and no run started from a Jahn–Teller distortion that alternates from ion to ion. So r²SCAN could have missed a gap that needs such a distortion, or an order of the orbitals or charges."]}, "run_times": {"this_property": ["r²SCAN relaxation in a fixed cell, 5 runs (10 atoms, 448 k-points, spin-polarised): from 23 s (2 steps) to 41 s (4 steps) on 16 vCPUs (AMD EPYC), summing to 2.6 min."]}}